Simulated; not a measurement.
{"formula": "SrYCuSe2S", "space_group": "Cmcm", "property": "dielectric response", "method": {"name": "r²SCAN perturbation theory, at 0 K", "program": "dft", "known_error": "In our tests against measurements, in r²SCAN, electronic permittivities over 5, in transition metals' compounds, were typically 16% too high (12 crystals), and static ones under 20 in those compounds were 13% off (10, mostly measured at room temperature)."}, "notes": ["In our tests on crystals that have gaps under 1.5 eV and no Pb or Bi, the electronic permittivity was up to 40% off.", "Our six compounds of Cu had electronic permittivities 15 to 38% too high.", "The indices and the reflectance, at normal incidence, hold well below the gap and above the vibrations, and the polarisability is by Clausius and Mossotti's relation. A single permittivity is a mean over directions, and the single index and the reflectance follow from the mean electronic permittivity. The principal indices are listed lowest first, and the birefringence is their spread.", "Tensors have x along a and y in the plane of a and b, and a Born tensor is that of the atom at its site's listed position, with a row for each direction of the field.", "The listed frequencies are harmonic, at Γ and transverse, with each degenerate set given once. Stability away from Γ wasn't calculated.", "The remaining notes are on the crystal's structure and ground state.", "r²SCAN puts Cu's and Ag's filled d levels too high, so such a compound's gap is typically 0.6 to 1.1 eV too narrow, and can close."], "caution": "Some of these results are doubtful; see the notes after them.", "values": {"static_permittivity": 14.6, "electronic_permittivity": 6.61, "ionic_permittivity": 8.03, "refractive_index": 2.57, "principal_refractive_indices": [2.478, 2.606, 2.627], "birefringence": 0.149, "reflectance_below_the_gap": 0.194, "electronic_polarisability_Å3_per_formula_unit": 21.7, "static_permittivity_tensor": [[14.3, 0, 0], [0, 12.7, 0], [0, 0, 16.9]], "electronic_permittivity_tensor": [[6.9, 0, 0], [0, 6.14, 0], [0, 0, 6.79]], "born_charges_e": [{"site": "Sr", "mean": 2.81, "tensor": [[2.5, 0, 0], [0, 3.34, 0], [0, 0, 2.59]]}, {"site": "Y", "mean": 3.72, "tensor": [[4.33, 0, 0], [0, 2.46, 0.43], [0, 0.39, 4.38]]}, {"site": "Cu", "mean": 0.43, "tensor": [[0.45, 0, 0], [0, 0.46, 0], [0, 0, 0.37]]}, {"site": "Se", "mean": -2.29, "tensor": [[-2.59, 0, 0], [0, -2.17, 0.24], [0, 0.39, -2.12]]}, {"site": "S", "mean": -2.37, "tensor": [[-2.1, 0, 0], [0, -1.92, 0], [0, 0, -3.1]]}], "infrared_active_frequencies_cm-1": [63, 79, 99, 100, 103, 111, 122, 148, 158, 158, 196, 197, 211, 222, 245, 257], "permittivity_that_each_adds": [0.49, 0.0, 0.37, 0.88, 0.12, 0.41, 1.23, 0.02, 0.87, 1.97, 0.0, 0.05, 0.37, 0.39, 0.2, 0.67], "other_optical_frequencies_cm-1": [68, 70, 76, 79, 90, 97, 109, 133, 140, 152, 154, 165, 181, 185, 220, 243, 291], "highest_polar_longitudinal_frequency_cm-1": 304}, "structure": {"cell": {"a": 4.041, "b": 13.399, "c": 10.32}, "sites": [["Sr", "4c", 0, 0.2613, 0.25], ["Y", "4a", 0, 0, 0], ["Cu", "4c", 0, 0.5253, 0.25], ["Se", "8f", 0, 0.3586, 0.5661], ["S", "4c", 0, 0.9294, 0.25]], "relaxed_in": "r²SCAN", "starting_structure": "a calculated one from the Open Quantum Materials Database"}, "ground_state": {"method": "r²SCAN", "program": "dft", "energy_above_hull_meV_per_atom": 0, "magnetic_order": "none"}, "notes_on_the_results": {"notes": ["The k-mesh may be coarse for the vibrations. It wasn't refined further, since a small error in their forces would change the static permittivity by under 4%.", "Of the 8.03 that the ions add to the mean permittivity, 1.97 comes from the vibration at 158 cm⁻¹ (kinetic energy 52% Y and 44% Se), 1.23 from that at 122 cm⁻¹ (63% Sr and 28% Se) and 0.88 from that at 100 cm⁻¹ (45% Sr, 35% Se and 18% Y). The lowest vibration that adds 0.1 or more is at 63 cm⁻¹ (34% Sr, 32% Se and 24% Y), and adds 0.49. The polar vibrations' mean frequency, weighted by what each adds and taken over inverse squares, is 124 cm⁻¹.", "The lowest optical vibration's kinetic energy is 34% Sr, 32% Se and 24% Y, and the highest one's 98% S.", "The structure's symmetry forbids piezoelectricity."]}, "run_times": {"this_property": ["r²SCAN DFPT Γ-point phonons, permittivity and Born charges with their ground state (12 atoms, 81 k-points, further k-points of its own for the field's response): 82 s on 16 vCPUs (AMD EPYC)."]}}